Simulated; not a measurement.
{"formula": "EuGa2Sb2O7", "space_group": "R32", "property": "magnetic ground state among collinear orders", "method": {"name": "r²SCAN", "program": "dft", "known_error": "On compounds whose moments are Eu's in our tests, it told rightly whether a magnet has a net moment or is an antiferromagnet in 40 of 65, gave a net moment to 25 of the 51 antiferromagnets, and gave moments to all 6 that have no magnetic order. Its competing phases and elements may have used any of our builds. Put on one zero, their energies agreed within 0.13 meV per atom in nine of ten, but about one magnetic run in fifty ended in another state."}, "notes": ["The moments are spins alone, and a site's is that within a sphere whose radius is about 0.4 of its atom's shortest bond.", "The values with spin–orbit coupling rest on a further run, with no atom moved and the spins started along c. All the others leave it out.", "r²SCAN can make the volume of a compound of divalent Eu 5% too small.", "r²SCAN puts europium's filled 4f states too high, so the real gap may be much wider than r²SCAN's."], "caution": "Some of these results are doubtful; see the notes after them.", "values": {"magnetic_order": "ferromagnetic", "kind_of_order_is_decided_in_this_method": false, "net_moment_μB_per_formula_unit": 6.99, "magnetisation_T": 0.41, "site_moments_μB": {"Eu": 6.72}, "with_spin_orbit": {"sizes_of_spin_moments_μB": {"Eu": 6.67}, "net_spin_moment_μB_per_formula_unit": 6.89}, "without_it_on_the_same_k_points": {"sizes_of_spin_moments_μB": {"Eu": 6.72}, "net_spin_moment_μB_per_formula_unit": 6.96}, "list_of_orders": [{"order": "spins opposed in none of the Eu–Eu pairs at 5.40 Å and all at 8.49 Å", "energy_meV_per_magnetic_atom": -0.2}, {"order": "parallel spins", "energy_meV_per_magnetic_atom": 0}, {"order": "spins opposed in 2/3 of the Eu–Eu pairs at 5.40 Å and 2/3 at 8.49 Å", "energy_meV_per_magnetic_atom": 0.2}, {"order": "spins opposed in 2/3 of the Eu–Eu pairs at 5.40 Å and 1/3 at 8.49 Å", "energy_meV_per_magnetic_atom": 0.4}]}, "structure": {"cell": {"a": 5.402, "c": 23.702}, "sites": [["Eu", "3a", 0, 0, 0], ["Ga", "6c", 0, 0, 0.4242], ["Sb", "6c", 0, 0, 0.2227], ["O", "3b", 0, 0, 0.5], ["O", "18f", 0.0108, 0.3797, 0.9348]], "relaxed_in": "r²SCAN", "starting_structure": "a calculated one from the Alexandria database"}, "ground_state": {"method": "r²SCAN", "program": "dft", "energy_above_hull_meV_per_atom": 77}, "notes_on_the_results": {"notes": ["By their coarse meshes of k-points, the list's energies can be several meV off.", "The lowest orders that were compared lie within 1 meV per magnetic atom of each other, so in this method the crystal would order only below about 10 K, if at all, unless other pairs of spins couple more strongly.", "Going by its formulas, the lowest mixture of competing phases holds more trivalent Eu than the crystal does. r²SCAN binds that ion too weakly, and so puts the crystal too low against that mixture.", "The magnetic order is undecided, since the lowest states are too close to rank with confidence. One of them has opposed spins and no net moment, and the values are for another.", "No state is clearly lower than this one, of those found from four collinear starts. The list's distances and energies, per Eu, are from rougher runs with fewer k-points, on the structure relaxed from parallel spins. With the full k-points, and relaxed only where that promised a gain, the best other state lies 0.2 meV per Eu lower. That is so slight that parallel spins are shown by convention."]}}